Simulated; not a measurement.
{"material": "amorphous SiO₂/largely crystalline HfO₂ with an oxide layer of 50% Ge and 50% Y", "family": "dipole layers between amorphous silica and largely crystalline hafnia", "design": {"dopant": "Y", "codopant": "Ge", "share": 50}, "added_cations_1e14_per_cm2": {"Ge": 3.63, "Y": 3.63}, "method": "Learned potentials made this structure. NEP89 quenched the two films, and PET-MAD relaxed them, and then, with every mass set to 25 u, melted the middle of the stack at 5000 K, held it at 3200 K for 4.5 ps, cooled it to 1400 K in 9 ps and then to 100 K, and relaxed it. r²SCAN at 500 eV (PAW, Γ point, dipole correction) then relaxed it for up to 12 steps, towards 0.12 eV/Å. Atoms tagged 0 stayed where the potentials put them, and those tagged 2 moved as one body. The undoped stacks' and crystalline oxides' values were calculated beforehand in the DFT code, with the same PAW files. A threshold shift is the vacuum step of a blank, which is the same stack with a layer of HfO₂, less this stack's.", "check_against_measurements": "This method missed its check: for six elements, differences between mean shifts were 0.32 V off, where 0.25 was allowed and predicting no change gives 0.44. That supports a large change's direction, and not its size. The other quantities are unchecked. No measured shift was compared for Ge. Measured with Y alone, in other stacks: −0.14 V for 0.1 nm of its oxide, and −0.22 V for 0.7 nm (Zheng et al., IEEE Transactions on Electron Devices, 2022).", "limits": "There is no silicon channel, gate metal or fixed charge, and the layer was put at the interface by hand. The potentials have no explicit long-range electrostatics. PET-MAD's energies favour large dipoles more than r²SCAN's do, so it probably exaggerates differences between layers. The slab's free faces can set its gap. The melt's height is fixed by an assumed volume for each oxide, which the added thickness mostly repeats.", "note": "This is one small glass. Its step scatters from glass to glass by 0.6 to 1.2 V, depending on the layer, so only the mean of many is a prediction. A state's shares are as the DFT code divides it among the atoms, and another division would give other shares.", "zero_of_the_shifts": "The blank only adds HfO₂ to HfO₂, which should shift nothing, yet its vacuum step lies 0.26 ± 0.05 V from that of the stack with no layer, for an unknown cause. So the zero of these shifts is unsure by about that much, and those from the blank were mostly more negative than the measured ones. This layer's mean shift is negative from the blank and positive from the stack with no layer, so the calculation doesn't show which way it moves a threshold.", "threshold_shift_of_all_cells_V": {"mean": -0.162, "standard_error": 0.073, "cells": 127, "mean_from_the_stack_with_no_layer": 0.098}, "r2SCAN": {"vacuum_step_hafnia_less_silica_eV": -2.317, "slab_gap_eV": 3.559, "highest_filled_state_shares": {"O": 0.95, "Si": 0.03, "Hf": 0.0, "Ge": 0.0, "Y": 0.01}, "lowest_empty_state_shares": {"O": 0.51, "Si": 0.01, "Hf": 0.26, "Ge": 0.17, "Y": 0.06}, "threshold_shift_V": 0.373, "largest_force_left_eV_per_angstrom": 0.103, "dopants": {"Ge": {"effective_coordination_number": 4.36, "oxygen_bond_angstrom": 1.801, "share_of_its_oxygens_on_Si": 0.24, "share_of_its_oxygens_on_Hf": 0.71}, "Y": {"effective_coordination_number": 5.32, "oxygen_bond_angstrom": 2.258, "share_of_its_oxygens_on_Si": 0.36, "share_of_its_oxygens_on_Hf": 0.73}}, "Si_O_Si_bridges": 41, "oxygens_on_one_Si": 14, "O_O_bonds": 0}, "structure_from_the_learned_potentials": {"cell_angstrom": [10.5, 10.5, 29.0], "elements": "O O O O O Si Si O Si Si Si Si O O O O O O Si O O O Si O Si Si O Si Si O O O O O O Si O O O O Si O O O O Si Si Si O O O Si Si Si O O O O O O O Si O O O Si O O Si Si O O Hf Hf O Hf Hf O Hf O O O O O Hf O O O O Hf O O Hf Hf Hf Hf Hf O Hf O O Hf Hf O O O O O O O O Hf O O Hf O Hf O O O O O Hf O O Hf O O O O O Hf O O O O Hf O Hf O O O Hf O Ge Y O O O O O O Ge O O O Ge Y Ge O O Y O O Y O", "tags": "1110001010101101001111000100110001011100111010110101001111011100011100002121211222111211111221211111222121112222222222212111111221222111211212221111111111111111111111", "positions_angstrom": [[7.392, 0.748, 9.535], [1.24, 7.978, 9.553], [8.392, 8.485, 12.226], [3.056, 2.138, 5.2], [9.836, 2.84, 7.493], [6.588, 8.017, 8.45], [8.815, 7.018, 11.774], [6.633, 6.939, 7.246], [2.794, 8.244, 9.236], [5.746, 5.693, 6.758], [2.686, 5.835, 12.167], [9.728, 3.36, 5.939], [9.526, 10.08, 10.404], [3.528, 2.311, 13.092], [7.892, 8.933, 8.295], [1.151, 10.474, 12.045], [4.562, 0.267, 6.368], [6.863, 2.815, 7.433], [5.248, 8.593, 10.933], [4.304, 5.8, 12.101], [5.639, 5.341, 16.517], [6.251, 7.676, 9.986], [1.737, 2.535, 6.034], [1.404, 1.349, 7.11], [3.181, 6.99, 6.613], [0.659, 6.476, 9.82], [0.522, 5.616, 8.442], [4.098, 9.515, 7.234], [9.445, 1.717, 13.666], [4.258, 0.562, 16.582], [2.936, 9.624, 8.386], [5.341, 8.984, 8.123], [10.031, 4.957, 6.064], [9.813, 1.785, 12.052], [1.696, 6.51, 6.212], [0.025, 0.719, 11.034], [5.399, 10.213, 10.746], [3.697, 8.248, 10.573], [3.284, 7.019, 8.248], [5.412, 4.876, 8.119], [4.262, 10.233, 15.138], [0.539, 1.522, 9.675], [8.376, 8.5, 15.619], [1.871, 3.975, 6.803], [2.112, 7.13, 13.018], [6.883, 3.196, 5.838], [0.661, 7.252, 13.697], [2.723, 3.374, 13.979], [3.531, 8.483, 6.112], [2.283, 1.748, 19.35], [0.426, 2.668, 5.078], [1.263, 10.316, 13.684], [5.512, 3.273, 8.233], [0.095, 1.511, 8.066], [9.666, 6.708, 10.398], [7.578, 0.984, 18.434], [1.803, 5.782, 10.788], [7.53, 6.022, 11.734], [6.562, 4.777, 5.709], [4.066, 3.89, 14.852], [5.636, 8.067, 12.428], [8.542, 10.208, 9.097], [9.449, 0.382, 7.968], [4.343, 6.039, 6.033], [8.344, 2.953, 5.231], [6.142, 1.176, 10.455], [5.471, 2.465, 9.653], [2.716, 10.253, 14.454], [0.892, 5.282, 6.904], [4.426, 1.811, 5.991], [4.299, 2.592, 7.414], [5.72, 2.302, 5.143], [7.295, 1.801, 23.492], [5.512, 2.368, 13.527], [2.042, 0.658, 23.911], [0.364, 2.946, 19.695], [3.794, 1.808, 23.491], [1.859, 8.459, 16.793], [10.192, 8.209, 16.294], [2.039, 5.911, 23.919], [0.292, 3.061, 21.913], [9.042, 8.351, 23.86], [2.051, 7.052, 19.226], [9.97, 6.562, 12.882], [7.464, 4.372, 14.879], [5.547, 0.657, 23.914], [4.26, 7.0, 17.987], [6.746, 9.032, 18.018], [1.839, 9.392, 20.169], [7.288, 2.63, 19.839], [5.313, 0.393, 14.091], [0.29, 5.586, 22.104], [3.79, 7.061, 23.489], [3.864, 8.167, 19.848], [9.043, 9.719, 22.382], [8.978, 5.372, 18.498], [7.226, 8.075, 19.78], [9.139, 4.214, 20.23], [0.19, 8.088, 19.666], [0.055, 1.391, 18.259], [9.04, 5.909, 23.922], [0.291, 1.804, 23.492], [5.544, 9.722, 22.386], [5.507, 4.159, 20.316], [5.542, 5.913, 23.918], [3.827, 9.604, 18.539], [9.134, 1.715, 20.226], [2.041, 4.136, 20.291], [7.295, 0.336, 22.094], [5.542, 3.099, 23.866], [9.043, 3.096, 23.874], [2.041, 9.725, 22.382], [2.039, 8.352, 23.855], [0.291, 8.312, 21.902], [7.293, 7.058, 23.491], [0.291, 0.339, 22.096], [9.042, 4.468, 22.399], [7.302, 3.059, 21.913], [5.538, 8.354, 23.861], [5.536, 6.902, 20.123], [3.793, 8.313, 21.903], [6.258, 4.314, 13.175], [3.689, 3.001, 19.837], [6.72, 6.474, 14.333], [10.255, 9.472, 18.037], [5.549, 0.11, 18.252], [5.622, 9.49, 20.262], [7.297, 8.308, 21.904], [3.791, 5.585, 22.106], [5.382, 1.724, 19.498], [3.796, 0.339, 22.098], [5.542, 4.473, 22.396], [2.044, 3.099, 23.866], [7.272, 4.048, 18.464], [7.257, 6.598, 18.265], [0.446, 6.611, 15.186], [0.29, 7.06, 23.488], [8.982, 9.528, 20.138], [5.68, 5.385, 18.711], [9.041, 0.652, 23.912], [4.12, 3.977, 18.054], [7.294, 5.585, 22.105], [2.039, 4.472, 22.395], [3.794, 3.061, 21.909], [4.048, 4.611, 16.401], [7.196, 9.411, 13.71], [6.493, 2.794, 15.271], [4.992, 8.803, 15.423], [9.04, 6.949, 20.01], [6.438, 1.746, 11.912], [0.1, 4.134, 18.073], [2.508, 5.542, 16.496], [9.212, 0.419, 18.931], [0.277, 0.934, 14.332], [8.193, 0.77, 13.917], [1.68, 3.048, 15.132], [2.542, 7.014, 17.495], [6.447, 7.498, 16.301], [6.023, 6.119, 12.696], [10.276, 6.917, 17.816], [8.658, 5.127, 16.37], [0.247, 4.432, 15.858], [0.51, 8.859, 14.146], [9.231, 3.245, 14.34], [1.935, 0.061, 18.018], [2.138, 4.583, 13.07]]}, "structure_after_r2SCAN": {"cell_angstrom": [10.5, 10.5, 29.0], "elements": "O O O O O Si Si O Si Si Si Si O O O O O O Si O O O Si O Si Si O Si Si O O O O O O Si O O O O Si O O O O Si Si Si O O O Si Si Si O O O O O O O Si O O O Si O O Si Si O O Hf Hf O Hf Hf O Hf O O O O O Hf O O O O Hf O O Hf Hf Hf Hf Hf O Hf O O Hf Hf O O O O O O O O Hf O O Hf O Hf O O O O O Hf O O Hf O O O O O Hf O O O O Hf O Hf O O O Hf O Ge Y O O O O O O Ge O O O Ge Y Ge O O Y O O Y O", "tags": "1110001010101101001111000100110001011100111010110101001111011100011100002121211222111211111221211111222121112222222222212111111221222111211212221111111111111111111111", "positions_angstrom": [[7.361, 0.736, 9.512], [1.16, 8.006, 9.488], [8.213, 8.446, 12.093], [3.056, 2.138, 5.2], [9.836, 2.84, 7.493], [6.588, 8.017, 8.45], [8.646, 6.986, 11.632], [6.633, 6.939, 7.246], [2.728, 8.238, 9.201], [5.746, 5.693, 6.758], [2.509, 5.803, 12.133], [9.728, 3.36, 5.939], [9.484, 10.068, 10.389], [3.259, 2.217, 12.946], [7.892, 8.933, 8.295], [1.053, 10.465, 11.993], [4.562, 0.267, 6.368], [6.863, 2.815, 7.433], [5.16, 8.553, 10.871], [4.12, 5.743, 12.044], [5.282, 5.275, 16.364], [6.195, 7.638, 9.96], [1.737, 2.535, 6.034], [1.404, 1.349, 7.11], [3.181, 6.99, 6.613], [0.536, 6.523, 9.77], [0.522, 5.616, 8.442], [4.098, 9.515, 7.234], [9.278, 1.657, 13.605], [4.024, 0.537, 16.403], [2.936, 9.624, 8.386], [5.341, 8.984, 8.123], [10.031, 4.957, 6.064], [9.699, 1.765, 12.014], [1.696, 6.51, 6.212], [-0.046, 0.727, 10.998], [5.352, 10.167, 10.697], [3.603, 8.228, 10.552], [3.284, 7.019, 8.248], [5.412, 4.876, 8.119], [4.028, 10.166, 14.992], [0.512, 1.535, 9.675], [8.036, 8.435, 15.436], [1.871, 3.975, 6.803], [1.964, 7.07, 13.047], [6.883, 3.196, 5.838], [0.459, 7.208, 13.595], [2.466, 3.283, 13.836], [3.531, 8.483, 6.112], [1.886, 1.682, 19.119], [0.426, 2.668, 5.078], [1.057, 10.259, 13.611], [5.512, 3.273, 8.233], [0.095, 1.511, 8.066], [9.502, 6.748, 10.246], [7.187, 0.922, 18.223], [1.631, 5.829, 10.771], [7.387, 5.954, 11.645], [6.562, 4.777, 5.709], [3.817, 3.819, 14.679], [5.495, 7.988, 12.36], [8.523, 10.211, 9.077], [9.449, 0.382, 7.968], [4.343, 6.039, 6.033], [8.344, 2.953, 5.231], [6.096, 1.136, 10.412], [5.454, 2.455, 9.65], [2.484, 10.172, 14.381], [0.892, 5.282, 6.904], [4.426, 1.811, 5.991], [4.299, 2.592, 7.414], [5.72, 2.302, 5.143], [6.872, 1.7, 23.286], [5.252, 2.294, 13.392], [1.619, 0.556, 23.705], [-0.033, 2.854, 19.495], [3.372, 1.706, 23.285], [1.488, 8.415, 16.632], [9.832, 8.144, 16.125], [1.616, 5.81, 23.713], [-0.131, 2.96, 21.707], [8.619, 8.25, 23.654], [1.665, 6.974, 19.008], [9.831, 6.528, 12.699], [7.204, 4.273, 14.736], [5.124, 0.556, 23.708], [3.887, 6.968, 17.789], [6.383, 8.961, 17.838], [1.432, 9.303, 19.976], [6.891, 2.558, 19.628], [5.075, 0.307, 13.936], [-0.133, 5.485, 21.898], [3.367, 6.96, 23.283], [3.465, 8.116, 19.631], [8.62, 9.617, 22.176], [8.599, 5.295, 18.313], [6.836, 7.99, 19.584], [8.72, 4.116, 20.035], [-0.201, 8.007, 19.463], [-0.344, 1.317, 18.063], [8.617, 5.808, 23.716], [-0.132, 1.703, 23.286], [5.121, 9.621, 22.18], [5.095, 4.082, 20.118], [5.119, 5.812, 23.712], [3.422, 9.588, 18.361], [8.727, 1.624, 20.037], [1.632, 4.045, 20.099], [6.872, 0.235, 21.888], [5.119, 2.998, 23.66], [8.62, 2.994, 23.668], [1.618, 9.624, 22.177], [1.616, 8.251, 23.649], [-0.132, 8.211, 21.696], [6.87, 6.957, 23.285], [-0.132, 0.238, 21.89], [8.619, 4.367, 22.193], [6.879, 2.958, 21.707], [5.115, 8.252, 23.655], [5.132, 6.831, 19.934], [3.37, 8.212, 21.697], [6.056, 4.204, 13.004], [3.288, 2.922, 19.631], [6.492, 6.33, 14.222], [9.849, 9.407, 17.841], [5.186, 0.041, 18.071], [5.22, 9.41, 20.064], [6.874, 8.207, 21.698], [3.368, 5.484, 21.9], [4.988, 1.657, 19.309], [3.373, 0.238, 21.892], [5.119, 4.372, 22.19], [1.621, 2.997, 23.66], [6.877, 3.98, 18.269], [6.88, 6.518, 18.096], [0.124, 6.552, 15.052], [-0.133, 6.959, 23.282], [8.572, 9.45, 19.939], [5.289, 5.324, 18.529], [8.618, 0.551, 23.706], [3.706, 3.933, 17.872], [6.871, 5.484, 21.899], [1.616, 4.37, 22.189], [3.371, 2.96, 21.703], [3.7, 4.552, 16.215], [7.008, 9.4, 13.555], [6.23, 2.694, 15.121], [4.686, 8.724, 15.293], [8.657, 6.872, 19.83], [6.353, 1.648, 11.9], [-0.269, 4.063, 17.905], [2.175, 5.501, 16.267], [8.809, 0.342, 18.728], [0.093, 0.868, 14.296], [8.051, 0.697, 13.872], [1.449, 2.986, 15.026], [2.178, 6.957, 17.287], [6.126, 7.413, 16.122], [5.853, 6.034, 12.571], [9.902, 6.853, 17.642], [8.352, 5.084, 16.213], [-0.038, 4.364, 15.704], [0.264, 8.812, 14.014], [9.018, 3.18, 14.255], [1.536, 0.007, 17.787], [1.909, 4.522, 12.959]]}, "run_times": ["melt and quench of 2 cells with the learned potential PET-MAD, 64 runs (166 atoms): 2,985 to 5,822 s each on 4 vCPUs (AMD EPYC, Intel Xeon).", "r²SCAN relaxation, 128 runs (166 atoms): 103 to 894 s each on 16 vCPUs (AMD EPYC, Intel Xeon).", "HSE06 single point, 4 runs (166 atoms): 470 to 863 s each on 16 vCPUs (AMD EPYC, Intel Xeon)."]}